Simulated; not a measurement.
{"formula": "Cs2UO2Cl4", "space_group": "C2/m", "property": "large polarons", "method": {"name": "r²SCAN+rVV10, by Fröhlich's model and Feynman's solution of it, from the band masses, the Born charges and the vibrations at Γ, with the response to a field in r²SCAN", "program": "dft", "known_error": "In our tests on six simple semiconductors and halides, the electrons' coupling lay within 20% of the value that follows from measurements in five (listed by Devreese, arXiv:cond-mat/0004497) and was half of it in CuCl (whose measured phonon we took from memory), and holes, edges of d or f bands and compounds of Pb, Bi or Po weren't tested."}, "notes": ["Spin–orbit coupling is left out. Where an edge is made of the levels of U, other than s levels, it can change that carrier's mass severalfold, and the other values change with the mass.", "Masses are in electron masses, at the polar phonons' energy from each band edge, and α is the Fröhlich coupling. The model leaves out short-range forces, which can trap a carrier whatever its α.", "Here k is in the reciprocal vectors of the cell that is given.", "The remaining notes are on the crystal's structure and ground state.", "Where empty 5f levels set the gap, that in r²SCAN+rVV10 can be far narrower than a hybrid functional's, and we haven't tested it against measurement.", "With spin–orbit coupling a gap in r²SCAN+rVV10 is usually too narrow, so it needn't be nearer the real one than the gap without."], "caution": "Some of these results are doubtful; see the notes after them.", "values": {"electron_frohlich_coupling": null, "electron_polaron_binding_meV": null, "electron_polaron_mass_m_e": null, "hole_frohlich_coupling": 13.4, "hole_polaron_binding_meV": null, "hole_polaron_mass_m_e": null, "mean_longitudinal_polar_phonon_meV": 20}, "structure": {"cell": {"a": 11.818, "b": 7.581, "c": 5.805, "beta": 101.41}, "sites": [["Cs", "4i", 0.3331, 0, 0.6756], ["U", "2a", 0, 0, 0], ["O", "4i", 0.1206, 0, 0.2394], ["Cl", "8j", 0.1009, 0.2543, 0.7945]], "relaxed_in": "r²SCAN+rVV10", "starting_structure": "a measured one from the Crystallography Open Database"}, "ground_state": {"method": "r²SCAN+rVV10", "program": "dft", "energy_above_hull_meV_per_atom": 0, "magnetic_order": "none"}, "notes_on_the_results": {"notes": ["ε∞ is 2.87 and ε₀ is 5.65, and 1/ε∞ − 1/ε₀, as a mean over directions, is 0.171. The longitudinal polar modes that screen most lie between 8 and 36 meV. One mean stands for them only roughly.", "Electrons, at the zone-boundary point k = (0, 0, 0.5): their bands are flat in some direction, so they have no mass, and the model doesn't apply.", "Holes, at Γ: the conductivity mass is 6.7, and α uses ⟨√m⟩² = 8.2. Summed over the polar modes, α is 13.42, and with a mean phonon of 20 meV the length √(ħ/2mω) is 4.8 Å. The polaron is bound by 450 meV, and its mass is 10000. With the band's anisotropy, the coupling is taken to add to the polaron's mass as α = 17.35 would in a round band. By direction and band, the masses run from about 3.2 to 28 or more, so one mass stands for them only roughly. The polaron's binding and mass count as no value, since so strongly coupled a carrier may well trap itself and hop, which a large polaron's model doesn't describe."]}, "run_times": {"this_property": ["r²SCAN+rVV10 finite-difference Γ-point phonons with their ground state (9 atoms, 60 k-points): 19 min on 16 vCPUs (AMD EPYC).", "r²SCAN DFPT permittivity and Born charges with their ground state (9 atoms, 60 k-points, 72-point k-mesh for the field's response in a reduced basis, 480-point k-mesh for the sum of the electric susceptibility): 1.9 min on 16 vCPUs (AMD EPYC).", "r²SCAN+rVV10 single point with band energies, 2 runs (9 atoms, 36 k-points, bands at 105 k-points): 7 to 8 s each on 16 vCPUs (AMD EPYC).", "r²SCAN+rVV10 single point with band energies, 2 runs (9 atoms, 36 k-points, bands at 15 k-points): 11 to 15 s each on 4 vCPUs (AMD EPYC).", "Together these used 5.6 vCPU-hours."]}}